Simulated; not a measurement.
{"material": "monolayer ZrNCl on W(110)", "family": "contacts to monolayer semiconductors", "design": {"channel": "ZrNCl", "contact": "W", "face": null}, "system": "monolayer ZrNCl on W(110)", "channel": "ZrNCl", "contact": "W", "contact_structure": "bcc", "contact_face": "(110)", "method": "One unstrained sheet on a slab of the contact, relaxed in r²SCAN+rVV10 by our DFT code, with 0.1 eV of Gaussian smearing, from a structure that the learned potential PET-MAD had chosen and relaxed. The free sheet's HSE06 band edges, with spin–orbit shifts from r²SCAN in VASP, are placed by the electrostatic potential at the sheet's innermost atoms. The values are the cells' weighted mean.", "check_against_measurements": {"summary": "Against published spectra of 18 monolayers on clean conductors (such as those of Bruix et al.), hole barriers were 0.20 eV off (root mean square, and 0.64 at worst), and the change from one channel to another 0.13 eV off, while three monolayer transistors' electron barriers (Xing et al. and Liu et al.) were 0.16 to 0.63 eV under the calculated ones. The change from one contact to another is much less sure: in those spectra it was 0.23 eV off, no better than predicting no change (0.20), and in devices, mostly of thicker flakes that were calculated as one sheet, it was 0.34 eV off against 0.42, a gain that rests on one laboratory's series, with only 5 of 14 large calculated changes measured at half their size or more. One more measured contact gave no result, as its relaxation didn't settle. A later comparison, with one spectrum each of MoSSe, WSSe, PtTe₂, phosphorene, arsenene and PbI₂ (such as that of Sakano et al.), was worse: their hole barriers were 0.38 eV off (0.73 for phosphorene), and a change of channel 0.41 eV, against 0.73 for predicting none. Beyond those, only the dichalcogenides of Mo and W, PtSe₂, InSe and GaSe were compared. The other properties, the metallic compounds and most of the other contacts weren't.", "properties": {"electron barrier": {"bar": "missed, with an error of 0.23 eV in a change of contact in spectra, against 0.20 for predicting no change, though it met the bar in devices and, over all the spectra, for a change of channel", "least_change_taken_as_resolved": "0.45 eV"}, "hole barrier": {"bar": "missed, with an error of 0.23 eV in a change of contact in spectra, against 0.20 for predicting no change, though it met the bar in devices and, over all the spectra, for a change of channel", "least_change_taken_as_resolved": "0.45 eV"}}, "failed": {"a barrier's change between two contacts, against spectra": "an error in a change of 0.23 eV, against a bar of 0.40 and 0.20 for predicting no change, though it beat that against devices"}}, "limits": "This is an ideal, clean and static contact to an undoped sheet, unlike a metal that is evaporated straight onto one. The free sheet's edges are moved rigidly, which leaves out the contact's screening of the gap and the mixing of their states. Barriers read from transistors can be far lower. Only pure Fe, Co and Ni have spin, and no charge density wave is looked for, though a contact's free top layer can relax into one. The sheet can shift one thin slab's work function by up to about 0.3 eV.", "definitions": "The electron barrier is the sheet's conduction edge less the Fermi level, and the hole barrier the Fermi level less its valence edge. The spacing is between the two facing planes of atoms. The work of separation parts the two without letting either relax.", "free_sheet": {"structure": "β", "lattice_A": [3.604, 3.604], "ionisation_energy_eV": 7.379, "electron_affinity_eV": 4.498}, "values": {"electron_barrier_eV": 0.094, "hole_barrier_eV": 2.787, "work_function_of_slab_underside_eV": 5.007, "vacuum_level_change_on_adding_sheet_eV": -0.329, "rigid_work_of_separation_J_per_m2": 0.415, "spacing_between_outer_planes_A": 3.036}, "cells": [{"contact_thickness": "4 planes", "contact_strains": [0.0076, -0.0128], "area_A2": 56.23, "weight": 0.5, "values": {"electron_barrier_eV": 0.098, "hole_barrier_eV": 2.783, "work_function_of_slab_underside_eV": 5.086, "vacuum_level_change_on_adding_sheet_eV": -0.405, "rigid_work_of_separation_J_per_m2": 0.404, "spacing_between_outer_planes_A": 3.039}, "largest_force_eV_per_A": 0.005, "structure_from_learned_potential": {"cell_A": [[0.0, 6.242, 0.0], [-9.009, -3.121, 0.0], [0.0, 0.0, 29.805]], "symbols": ["Zr", "Zr", "N", "N", "Cl", "Cl", "Zr", "Zr", "N", "N", "Cl", "Cl", "Zr", "Zr", "N", "N", "Cl", "Cl", "Zr", "Zr", "N", "N", "Cl", "Cl", "Zr", "Zr", "N", "N", "Cl", "Cl", "W", "W", "W", "W", "W", "W", "W", "W", "W", "W", "W", "W", "W", "W", "W", "W", "W", "W", "W", "W", "W", "W", "W", "W", "W", "W", "W", "W", "W", "W", "W", "W"], "positions_A": [[-9.465, 2.458, 21.002], [-7.67, 3.505, 18.395], [-9.466, 2.443, 18.796], [-7.67, 3.502, 20.538], [-9.471, 4.535, 22.805], [-9.504, 4.528, 16.56], [-5.865, 2.462, 21.003], [-4.064, 3.492, 18.405], [-5.866, 2.468, 18.804], [-4.064, 3.496, 20.546], [-5.868, 4.54, 22.803], [-5.943, 4.563, 16.459], [-7.659, 5.583, 21.003], [-5.858, 6.625, 18.395], [-7.66, 5.589, 18.805], [-5.856, 6.623, 20.537], [-7.664, 7.661, 22.803], [-7.586, 7.682, 16.46], [-2.258, 2.461, 21.01], [-0.455, 3.492, 18.406], [-2.258, 2.474, 18.816], [-0.454, 3.496, 20.547], [-2.262, 4.54, 22.805], [-2.261, 4.556, 16.443], [-4.06, 5.579, 21.001], [-2.26, 6.626, 18.401], [-4.061, 5.563, 18.795], [-2.259, 6.619, 20.538], [-4.063, 7.656, 22.805], [-4.023, 7.649, 16.558], [-6.751, -1.561, 13.607], [-4.506, 0.018, 13.549], [-6.768, 1.561, 13.609], [-0.002, 0.018, 13.549], [-2.255, 1.561, 13.555], [-4.512, 3.114, 13.534], [0.003, 3.113, 13.534], [-2.254, 4.678, 13.658], [-6.757, 3.121, 11.412], [-4.505, -1.56, 11.412], [-6.757, 0.0, 11.412], [0.0, 4.681, 11.412], [-2.252, 0.0, 11.412], [-4.505, 1.56, 11.412], [0.0, 1.56, 11.412], [-2.252, 3.121, 11.412], [-6.757, 1.56, 9.165], [-4.505, 3.121, 9.165], [-6.757, -1.56, 9.165], [0.0, 3.121, 9.165], [-2.252, 4.681, 9.165], [-4.505, 0.0, 9.165], [0.0, 0.0, 9.165], [-2.252, 1.56, 9.165], [-6.757, 0.0, 7.0], [-4.505, 1.56, 7.0], [-6.757, 3.121, 7.0], [0.0, 1.56, 7.0], [-2.252, 3.121, 7.0], [-4.505, -1.56, 7.0], [0.0, 4.681, 7.0], [-2.252, 0.0, 7.0]]}, "structure_after_dft": {"cell_A": [[0.0, 6.242, 0.0], [-9.009, -3.121, 0.0], [0.0, 0.0, 29.805]], "symbols": ["Zr", "Zr", "N", "N", "Cl", "Cl", "Zr", "Zr", "N", "N", "Cl", "Cl", "Zr", "Zr", "N", "N", "Cl", "Cl", "Zr", "Zr", "N", "N", "Cl", "Cl", "Zr", "Zr", "N", "N", "Cl", "Cl", "W", "W", "W", "W", "W", "W", "W", "W", "W", "W", "W", "W", "W", "W", "W", "W", "W", "W", "W", "W", "W", "W", "W", "W", "W", "W", "W", "W", "W", "W", "W", "W"], "positions_A": [[-9.468, 2.478, 21.03], [-7.67, 3.522, 18.434], [-9.471, 2.468, 18.846], [-7.67, 3.519, 20.584], [-9.47, 4.558, 22.839], [-9.483, 4.554, 16.6], [-5.865, 2.479, 21.035], [-4.067, 3.513, 18.434], [-5.869, 2.484, 18.857], [-4.064, 3.519, 20.585], [-5.864, 4.559, 22.838], [-5.912, 4.568, 16.555], [-7.665, 5.6, 21.035], [-5.861, 6.643, 18.434], [-7.66, 5.604, 18.857], [-5.862, 6.64, 20.584], [-7.666, 7.68, 22.838], [-7.618, 7.689, 16.557], [-2.26, 2.48, 21.034], [-0.455, 3.513, 18.434], [-2.26, 2.493, 18.855], [-0.458, 3.519, 20.585], [-2.261, 4.561, 22.837], [-2.26, 4.571, 16.521], [-4.061, 5.599, 21.03], [-2.261, 6.646, 18.432], [-4.059, 5.588, 18.846], [-2.261, 6.641, 20.58], [-4.061, 7.679, 22.839], [-4.048, 7.674, 16.601], [-6.748, -1.562, 13.552], [-4.504, 0.011, 13.507], [-6.766, 1.557, 13.551], [-0.001, 0.01, 13.506], [-2.252, 1.56, 13.519], [-4.506, 3.11, 13.502], [0.002, 3.111, 13.502], [-2.252, 4.677, 13.583], [-6.757, 3.121, 11.371], [-4.505, -1.56, 11.371], [-6.757, 0.0, 11.371], [0.0, 4.681, 11.371], [-2.252, 0.0, 11.371], [-4.505, 1.56, 11.371], [0.0, 1.56, 11.371], [-2.252, 3.121, 11.371], [-6.757, 1.56, 9.117], [-4.505, 3.121, 9.117], [-6.757, -1.56, 9.117], [0.0, 3.121, 9.117], [-2.252, 4.681, 9.117], [-4.505, 0.0, 9.117], [0.0, 0.0, 9.117], [-2.252, 1.56, 9.117], [-6.757, 0.0, 6.953], [-4.505, 1.56, 6.953], [-6.757, 3.121, 6.953], [0.0, 1.56, 6.953], [-2.252, 3.121, 6.953], [-4.505, -1.56, 6.953], [0.0, 4.681, 6.953], [-2.252, 0.0, 6.953]]}}, {"contact_thickness": "5 planes", "contact_strains": [0.0076, -0.0128], "area_A2": 56.23, "weight": 0.5, "values": {"electron_barrier_eV": 0.089, "hole_barrier_eV": 2.792, "work_function_of_slab_underside_eV": 4.928, "vacuum_level_change_on_adding_sheet_eV": -0.253, "rigid_work_of_separation_J_per_m2": 0.426, "spacing_between_outer_planes_A": 3.034}, "largest_force_eV_per_A": 0.009, "structure_from_learned_potential": {"cell_A": [[0.0, 6.242, 0.0], [-9.009, -3.121, 0.0], [0.0, 0.0, 32.058]], "symbols": ["Zr", "Zr", "N", "N", "Cl", "Cl", "Zr", "Zr", "N", "N", "Cl", "Cl", "Zr", "Zr", "N", "N", "Cl", "Cl", "Zr", "Zr", "N", "N", "Cl", "Cl", "Zr", "Zr", "N", "N", "Cl", "Cl", "W", "W", "W", "W", "W", "W", "W", "W", "W", "W", "W", "W", "W", "W", "W", "W", "W", "W", "W", "W", "W", "W", "W", "W", "W", "W", "W", "W", "W", "W", "W", "W", "W", "W", "W", "W", "W", "W", "W", "W"], "positions_A": [[-13.066, 2.452, 23.255], [-11.266, 3.5, 20.655], [-13.067, 2.437, 21.049], [-11.265, 3.491, 22.792], [-13.069, 4.529, 25.058], [-13.029, 4.523, 18.81], [-9.462, 2.452, 23.255], [-7.667, 3.5, 20.647], [-9.462, 2.437, 21.049], [-7.668, 3.497, 22.79], [-9.467, 4.529, 25.058], [-9.501, 4.523, 18.813], [-11.264, 5.575, 23.264], [-9.462, 6.607, 20.659], [-11.265, 5.589, 21.071], [-9.459, 6.61, 22.8], [-11.268, 7.654, 25.058], [-11.267, 7.672, 18.697], [-5.862, 2.457, 23.256], [-4.06, 3.486, 20.659], [-5.864, 2.464, 21.056], [-4.061, 3.49, 22.8], [-5.866, 4.535, 25.056], [-5.938, 4.559, 18.712], [-7.656, 5.578, 23.256], [-5.855, 6.621, 20.647], [-7.656, 5.585, 21.057], [-5.852, 6.618, 22.79], [-7.661, 7.656, 25.056], [-7.585, 7.678, 18.711], [-6.75, -1.56, 15.857], [-4.506, 0.018, 15.799], [-6.768, 1.561, 15.859], [-0.002, 0.018, 15.799], [-2.254, 1.561, 15.805], [-4.512, 3.115, 15.785], [0.004, 3.114, 15.784], [-2.254, 4.678, 15.908], [-6.757, 3.121, 13.666], [-4.505, -1.56, 13.666], [-6.757, 0.0, 13.666], [0.0, 4.681, 13.666], [-2.252, 0.0, 13.666], [-4.505, 1.56, 13.666], [0.0, 1.56, 13.666], [-2.252, 3.121, 13.666], [-6.757, 1.56, 11.41], [-4.505, 3.121, 11.41], [-6.757, -1.56, 11.41], [0.0, 3.121, 11.41], [-2.252, 4.681, 11.41], [-4.505, 0.0, 11.41], [0.0, 0.0, 11.41], [-2.252, 1.56, 11.41], [-6.757, 0.0, 9.164], [-4.505, 1.56, 9.164], [-6.757, 3.121, 9.164], [0.0, 1.56, 9.164], [-2.252, 3.121, 9.164], [-4.505, -1.56, 9.164], [0.0, 4.681, 9.164], [-2.252, 0.0, 9.164], [-6.757, -1.56, 7.0], [-4.505, 0.0, 7.0], [-6.757, 1.56, 7.0], [0.0, 0.0, 7.0], [-2.252, 1.56, 7.0], [-4.505, 3.121, 7.0], [0.0, 3.121, 7.0], [-2.252, 4.681, 7.0]]}, "structure_after_dft": {"cell_A": [[0.0, 6.242, 0.0], [-9.009, -3.121, 0.0], [0.0, 0.0, 32.058]], "symbols": ["Zr", "Zr", "N", "N", "Cl", "Cl", "Zr", "Zr", "N", "N", "Cl", "Cl", "Zr", "Zr", "N", "N", "Cl", "Cl", "Zr", "Zr", "N", "N", "Cl", "Cl", "Zr", "Zr", "N", "N", "Cl", "Cl", "W", "W", "W", "W", "W", "W", "W", "W", "W", "W", "W", "W", "W", "W", "W", "W", "W", "W", "W", "W", "W", "W", "W", "W", "W", "W", "W", "W", "W", "W", "W", "W", "W", "W", "W", "W", "W", "W", "W", "W"], "positions_A": [[-13.068, 2.458, 23.275], [-11.268, 3.505, 20.677], [-13.065, 2.448, 21.091], [-11.267, 3.5, 22.825], [-13.067, 4.538, 25.084], [-13.054, 4.531, 18.843], [-9.466, 2.458, 23.275], [-7.667, 3.501, 20.68], [-9.468, 2.447, 21.091], [-7.667, 3.499, 22.829], [-9.467, 4.538, 25.084], [-9.48, 4.531, 18.843], [-11.267, 5.58, 23.279], [-9.462, 6.614, 20.68], [-11.267, 5.593, 21.098], [-9.465, 6.619, 22.83], [-11.267, 7.661, 25.082], [-11.266, 7.673, 18.766], [-5.862, 2.459, 23.28], [-4.065, 3.493, 20.68], [-5.866, 2.463, 21.101], [-4.061, 3.498, 22.83], [-5.862, 4.539, 25.084], [-5.908, 4.547, 18.801], [-7.662, 5.58, 23.28], [-5.859, 6.622, 20.68], [-7.658, 5.584, 21.101], [-5.859, 6.62, 22.829], [-7.664, 7.66, 25.084], [-7.615, 7.669, 18.8], [-6.748, -1.562, 15.797], [-4.504, 0.012, 15.76], [-6.765, 1.558, 15.797], [-0.002, 0.011, 15.76], [-2.252, 1.56, 15.765], [-4.506, 3.112, 15.754], [0.002, 3.112, 15.754], [-2.252, 4.676, 15.828], [-6.757, 3.121, 13.627], [-4.505, -1.56, 13.627], [-6.757, 0.0, 13.627], [0.0, 4.681, 13.627], [-2.252, 0.0, 13.627], [-4.505, 1.56, 13.627], [0.0, 1.56, 13.627], [-2.252, 3.121, 13.627], [-6.757, 1.56, 11.382], [-4.505, 3.121, 11.382], [-6.757, -1.56, 11.382], [0.0, 3.121, 11.382], [-2.252, 4.681, 11.382], [-4.505, 0.0, 11.382], [0.0, 0.0, 11.382], [-2.252, 1.56, 11.382], [-6.757, 0.0, 9.138], [-4.505, 1.56, 9.138], [-6.757, 3.121, 9.138], [0.0, 1.56, 9.138], [-2.252, 3.121, 9.138], [-4.505, -1.56, 9.138], [0.0, 4.681, 9.138], [-2.252, 0.0, 9.138], [-6.757, -1.56, 6.982], [-4.505, 0.0, 6.982], [-6.757, 1.56, 6.982], [0.0, 0.0, 6.982], [-2.252, 1.56, 6.982], [-4.505, 3.121, 6.982], [0.0, 3.121, 6.982], [-2.252, 4.681, 6.982]]}}], "notes_on_the_results": {"notes": ["in the slab's own method the sheet's conduction edge lies at −0.16 eV from the Fermi level, so with 0.1 eV of smearing electrons enter that band and hold the Fermi level there; the electron barrier uses HSE06's edge with its spin–orbit shift, which lies at +0.26 eV from that one"]}, "run_times": ["starting structure from the learned potential PET-MAD, 2 runs (62 to 70 atoms): 48 to 58 s each on 16 vCPUs (AMD EPYC).", "r²SCAN+rVV10 relaxation in our DFT code, 2 runs (62 to 70 atoms): 321 to 369 s each on 16 vCPUs (AMD EPYC).", "r²SCAN+rVV10 single point in our DFT code (62 atoms): 120 s on 16 vCPUs (AMD EPYC).", "r²SCAN+rVV10 single points on the whole and its two parts in our DFT code, 2 runs (62 to 70 atoms): 105 to 134 s each on 16 vCPUs (AMD EPYC).", "r²SCAN+rVV10 single point in our DFT code (70 atoms): 122 s on 60 vCPUs (Intel Xeon)."]}